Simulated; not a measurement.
{"series": "HfO2 with n Gd on cation sites and n F on anion sites, in a cell of 32 formula units, stress-free", "what_changes": "the number n", "about": "These values are gathered from the members' own records, and the series may have further members that aren't given here. A pair of members is compared in the methods that have both. The methods disagree on it if two put it in opposite orders, each by more than any stated margin, and it's otherwise too close to tell if one is within that margin. Signs are counted likewise. A percentage is null where the mean size is within the margin. Agreement between methods doesn't show that they're right.", "quantities": [{"quantity": "the monoclinic (P2₁/c) phase's energy over the polar phase's, in meV per formula unit", "methods_and_checks": ["DFT, from structures that the learned potential PET-MAD proposed. Each semilocal functional has its own relaxations, and any other method is a single point on those of r²SCAN+rVV10. The nearest checks against measurements follow, for r²SCAN+rVV10. The tetragonal phase's energy over the monoclinic's at 0 K, against the heats of that change in hot HfO2 and ZrO2: 28% too high on 2 values (mark 30%); the change is 98% off. This missed our marks. Whether the dopants with which one lab found a high remanent polarisation (Y, La, Sr, Ba, Nd, Sm and Er) favour polar over monoclinic HfO2, at 6.25%, more than those with a low one (Al, Ga, In, Mg, Co and Ni): 42 of 42 pairs go the right way. This met our marks. The order within either group wasn't tested. Which way HfO2's phases move with more Y, Sr, Ba, Mg or Ce, against experiment: 5 of 6 go the right way. This met our marks. The wrong one is Mg's."], "members": [{"member": "n = 0 (Hf32O64)", "r²SCAN+rVV10": -44.2, "r²SCAN": -61.7, "PBEsol": -60.8, "LDA": -49.6, "HSE06": -69.3, "RPA@r²SCAN": -45.1}, {"member": "n = 1 (Hf31GdO63F)", "r²SCAN+rVV10": -39.6, "r²SCAN": -56.9, "PBEsol": -56.5, "LDA": -45.1}, {"member": "n = 2 (Hf30Gd2O62F2)", "r²SCAN+rVV10": -32.8, "r²SCAN": -50.2, "PBEsol": -50.2, "LDA": -38.3, "HSE06": -59.2}, {"member": "n = 4 (Hf28Gd4O60F4)", "r²SCAN+rVV10": -28.9, "r²SCAN": -46.5, "PBEsol": -47.0, "LDA": -34.8, "HSE06": -57.0}]}, {"quantity": "the tetragonal (P4₂/nmc) phase's energy over the polar phase's, in meV per formula unit", "methods_and_checks": ["DFT, from structures that the learned potential PET-MAD proposed. Each semilocal functional has its own relaxations, and any other method is a single point on those of r²SCAN+rVV10. The nearest checks against measurements follow, for r²SCAN+rVV10. The tetragonal phase's energy over the monoclinic's at 0 K, against the heats of that change in hot HfO2 and ZrO2: 28% too high on 2 values (mark 30%); the change is 98% off. This missed our marks. Whether the dopants with which one lab found a high remanent polarisation (Y, La, Sr, Ba, Nd, Sm and Er) favour polar over monoclinic HfO2, at 6.25%, more than those with a low one (Al, Ga, In, Mg, Co and Ni): 42 of 42 pairs go the right way. This met our marks. The order within either group wasn't tested. Which way HfO2's phases move with more Y, Sr, Ba, Mg or Ce, against experiment: 5 of 6 go the right way. This met our marks. The wrong one is Mg's."], "members": [{"member": "n = 0 (Hf32O64)", "r²SCAN+rVV10": 81.3, "r²SCAN": 82.7, "PBEsol": 75.3, "LDA": 68.3, "HSE06": 77.2, "RPA@r²SCAN": 74.4}, {"member": "n = 1 (Hf31GdO63F)", "note": "Its own record lists a doubt. In r²SCAN, the tetragonal phase distorted past our own limits for counting it as that phase.", "r²SCAN+rVV10": 77.9, "PBEsol": 72.1, "LDA": 65.2, "HSE06": 74.0}, {"member": "n = 2 (Hf30Gd2O62F2)", "r²SCAN+rVV10": 68.0, "r²SCAN": 68.0, "PBEsol": 62.3, "LDA": 57.7, "HSE06": 64.4}, {"member": "n = 4 (Hf28Gd4O60F4)", "note": "Its own record lists a doubt. The cell that is listed as tetragonal is so only on average. It has distorted with the cell's own period, and only 43% of the Hf and Zr that could have eight bonds keep them. An undistorted tetragonal phase would lie higher.", "r²SCAN+rVV10": 31.7, "r²SCAN": 32.4, "PBEsol": 29.1, "LDA": 22.8, "HSE06": 29.1}], "agreement": {"margin": 2.0, "all methods": {"on_each_member's_sign": {"agree": 4, "disagree": 0}, "on_each_pair's_order": {"agree": 6, "disagree": 0}}, "PBEsol against r²SCAN+rVV10": {"on_each_member's_sign": {"agree": 4, "disagree": 0}, "on_each_pair's_order": {"agree": 6, "disagree": 0}, "mean_difference": -5.03, "mean_absolute_difference_as_percent_of_the_mean_size": 7.8, "mean_absolute_difference_in_changes_between_members_as_percent_of_their_mean_size": 6.5}, "LDA against r²SCAN+rVV10": {"on_each_member's_sign": {"agree": 4, "disagree": 0}, "on_each_pair's_order": {"agree": 6, "disagree": 0}, "mean_difference": -11.2, "mean_absolute_difference_as_percent_of_the_mean_size": 17.3, "mean_absolute_difference_in_changes_between_members_as_percent_of_their_mean_size": 9.3}, "HSE06 against r²SCAN+rVV10": {"on_each_member's_sign": {"agree": 4, "disagree": 0}, "on_each_pair's_order": {"agree": 6, "disagree": 0}, "mean_difference": -3.55, "mean_absolute_difference_as_percent_of_the_mean_size": 5.5, "mean_absolute_difference_in_changes_between_members_as_percent_of_their_mean_size": 3.0}, "r²SCAN against r²SCAN+rVV10": {"on_each_member's_sign": {"agree": 3, "disagree": 0}, "on_each_pair's_order": {"agree": 3, "disagree": 0}, "mean_difference": 0.7, "mean_absolute_difference_as_percent_of_the_mean_size": 1.2, "mean_absolute_difference_in_changes_between_members_as_percent_of_their_mean_size": 2.8}}}, {"quantity": "the polar phase's gap, in eV", "methods_and_checks": ["DFT, from structures that the learned potential PET-MAD proposed. Each semilocal functional has its own relaxations, and any other method is a single point on those of r²SCAN+rVV10. The gap counts a defect's level. The nearest checks against measurements follow. The HSE06 gap, against a film of Hf0.5Zr0.5O2: 6% too high on 1 value (mark 10%). This met our marks."], "members": [{"member": "n = 0 (Hf32O64)", "r²SCAN+rVV10": 4.98, "r²SCAN": 4.98, "PBEsol": 4.38, "LDA": 4.37, "HSE06": 6.14, "G₀W₀@r²SCAN": 6.47}, {"member": "n = 1 (Hf31GdO63F)", "r²SCAN+rVV10": 4.94, "r²SCAN": 4.95, "PBEsol": 4.35, "LDA": 4.34, "HSE06": 6.11}, {"member": "n = 2 (Hf30Gd2O62F2)", "r²SCAN+rVV10": 4.92, "r²SCAN": 4.93, "PBEsol": 4.33, "LDA": 4.31, "HSE06": 6.08}, {"member": "n = 4 (Hf28Gd4O60F4)", "r²SCAN+rVV10": 4.88, "r²SCAN": 4.89, "PBEsol": 4.31, "LDA": 4.29, "HSE06": 6.05}], "agreement": {"margin": 0.03, "all methods": {"on_each_member's_sign": {"agree": 4, "disagree": 0}, "on_each_pair's_order": {"agree": 3, "disagree": 0, "too_close_to_tell": 3}}, "r²SCAN against r²SCAN+rVV10": {"on_each_member's_sign": {"agree": 4, "disagree": 0}, "on_each_pair's_order": {"agree": 4, "disagree": 0, "too_close_to_tell": 2}, "mean_difference": 0.0075, "mean_absolute_difference_as_percent_of_the_mean_size": 0.2, "mean_absolute_difference_in_changes_between_members_as_percent_of_their_mean_size": 9.4}, "PBEsol against r²SCAN+rVV10": {"on_each_member's_sign": {"agree": 4, "disagree": 0}, "on_each_pair's_order": {"agree": 3, "disagree": 0, "too_close_to_tell": 3}, "mean_difference": -0.588, "mean_absolute_difference_as_percent_of_the_mean_size": 11.9, "mean_absolute_difference_in_changes_between_members_as_percent_of_their_mean_size": 28.1}, "LDA against r²SCAN+rVV10": {"on_each_member's_sign": {"agree": 4, "disagree": 0}, "on_each_pair's_order": {"agree": 3, "disagree": 0, "too_close_to_tell": 3}, "mean_difference": -0.603, "mean_absolute_difference_as_percent_of_the_mean_size": 12.2, "mean_absolute_difference_in_changes_between_members_as_percent_of_their_mean_size": 21.9}, "HSE06 against r²SCAN+rVV10": {"on_each_member's_sign": {"agree": 4, "disagree": 0}, "on_each_pair's_order": {"agree": 3, "disagree": 0, "too_close_to_tell": 3}, "mean_difference": 1.16, "mean_absolute_difference_as_percent_of_the_mean_size": 23.6, "mean_absolute_difference_in_changes_between_members_as_percent_of_their_mean_size": 12.5}}}, {"quantity": "the barrier to uniform reversal by the tetragonal structure, in meV per formula unit", "methods_and_checks": ["DFT, from structures that the learned potential PET-MAD proposed. Each semilocal functional has its own relaxations, and any other method is a single point on those of r²SCAN+rVV10. A barrier is its top over the starting state, so it leaves out the larger climb from any lower structure on the way. Barriers have no measured values. The nearest checks against measurements follow, for r²SCAN+rVV10. The steepest slope of a uniform reversal's energy against its polarisation, on the route where it's least, against the coercive fields along c of (111) HfO2 films with Ce, Y or Zr: 7.7 times as large on 5 values (mark 50%). This missed our marks. Films switch by nuclei and moving walls."], "members": [{"member": "n = 0 (Hf32O64)", "r²SCAN+rVV10": 85.6, "r²SCAN": 84.6, "PBEsol": 79.8, "LDA": 78.9, "HSE06": 80.2, "RPA@r²SCAN": 83.9}, {"member": "n = 1 (Hf31GdO63F)", "r²SCAN+rVV10": 82.2, "r²SCAN": 81.6, "PBEsol": 76.3, "LDA": 74.5, "HSE06": 76.7}, {"member": "n = 2 (Hf30Gd2O62F2)", "r²SCAN+rVV10": 73.8, "r²SCAN": 72.3, "PBEsol": 72.4, "LDA": 68.0, "HSE06": 68.6}, {"member": "n = 4 (Hf28Gd4O60F4)", "r²SCAN+rVV10": 84.7, "r²SCAN": 83.9, "PBEsol": 78.0, "LDA": 75.4, "HSE06": 79.8}], "agreement": {"margin": 2.0, "all methods": {"on_each_member's_sign": {"agree": 4, "disagree": 0}, "on_each_pair's_order": {"agree": 4, "disagree": 0, "too_close_to_tell": 2}}, "r²SCAN against r²SCAN+rVV10": {"on_each_member's_sign": {"agree": 4, "disagree": 0}, "on_each_pair's_order": {"agree": 5, "disagree": 0, "too_close_to_tell": 1}, "mean_difference": -0.975, "mean_absolute_difference_as_percent_of_the_mean_size": 1.2, "mean_absolute_difference_in_changes_between_members_as_percent_of_their_mean_size": 7.7}, "PBEsol against r²SCAN+rVV10": {"on_each_member's_sign": {"agree": 4, "disagree": 0}, "on_each_pair's_order": {"agree": 4, "disagree": 0, "too_close_to_tell": 2}, "mean_difference": -4.95, "mean_absolute_difference_as_percent_of_the_mean_size": 6.1, "mean_absolute_difference_in_changes_between_members_as_percent_of_their_mean_size": 42.2}, "LDA against r²SCAN+rVV10": {"on_each_member's_sign": {"agree": 4, "disagree": 0}, "on_each_pair's_order": {"agree": 4, "disagree": 0, "too_close_to_tell": 2}, "mean_difference": -7.37, "mean_absolute_difference_as_percent_of_the_mean_size": 9.0, "mean_absolute_difference_in_changes_between_members_as_percent_of_their_mean_size": 30.3}, "HSE06 against r²SCAN+rVV10": {"on_each_member's_sign": {"agree": 4, "disagree": 0}, "on_each_pair's_order": {"agree": 5, "disagree": 0, "too_close_to_tell": 1}, "mean_difference": -5.25, "mean_absolute_difference_as_percent_of_the_mean_size": 6.4, "mean_absolute_difference_in_changes_between_members_as_percent_of_their_mean_size": 5.3}}}, {"quantity": "the barrier to uniform reversal across the cation planes, in meV per formula unit", "methods_and_checks": ["DFT, from structures that the learned potential PET-MAD proposed. Each semilocal functional has its own relaxations, and any other method is a single point on those of r²SCAN+rVV10. A barrier is its top over the starting state, so it leaves out the larger climb from any lower structure on the way. Barriers have no measured values. The nearest checks against measurements follow, for r²SCAN+rVV10. The steepest slope of a uniform reversal's energy against its polarisation, on the route where it's least, against the coercive fields along c of (111) HfO2 films with Ce, Y or Zr: 7.7 times as large on 5 values (mark 50%). This missed our marks. Films switch by nuclei and moving walls."], "members": [{"member": "n = 0 (Hf32O64)", "r²SCAN+rVV10": 167.7, "r²SCAN": 182.0, "PBEsol": 170.5, "LDA": 166.2, "HSE06": 200.1, "RPA@r²SCAN": 180.2}, {"member": "n = 1 (Hf31GdO63F)", "r²SCAN+rVV10": 163.1, "r²SCAN": 176.5, "PBEsol": 166.2, "LDA": 163.1, "HSE06": 194.3}, {"member": "n = 2 (Hf30Gd2O62F2)", "note": "Its own record lists a doubt. In PBEsol the band across the cation planes settled on another way than in r²SCAN+rVV10, so its top (167.1 meV per formula unit) isn't counted as this route's barrier.", "r²SCAN+rVV10": 168.1, "r²SCAN": 180.9, "LDA": 163.1, "HSE06": 197.8}, {"member": "n = 4 (Hf28Gd4O60F4)", "r²SCAN+rVV10": 150.3, "r²SCAN": 160.2, "PBEsol": 152.4, "LDA": 151.9, "HSE06": 176.8}], "agreement": {"margin": 2.0, "all methods": {"on_each_member's_sign": {"agree": 4, "disagree": 0}, "on_each_pair's_order": {"agree": 4, "disagree": 0, "too_close_to_tell": 2}}, "r²SCAN against r²SCAN+rVV10": {"on_each_member's_sign": {"agree": 4, "disagree": 0}, "on_each_pair's_order": {"agree": 5, "disagree": 0, "too_close_to_tell": 1}, "mean_difference": 12.6, "mean_absolute_difference_as_percent_of_the_mean_size": 7.8, "mean_absolute_difference_in_changes_between_members_as_percent_of_their_mean_size": 23.8}, "LDA against r²SCAN+rVV10": {"on_each_member's_sign": {"agree": 4, "disagree": 0}, "on_each_pair's_order": {"agree": 4, "disagree": 0, "too_close_to_tell": 2}, "mean_difference": -1.23, "mean_absolute_difference_as_percent_of_the_mean_size": 1.2, "mean_absolute_difference_in_changes_between_members_as_percent_of_their_mean_size": 36.7}, "HSE06 against r²SCAN+rVV10": {"on_each_member's_sign": {"agree": 4, "disagree": 0}, "on_each_pair's_order": {"agree": 5, "disagree": 0, "too_close_to_tell": 1}, "mean_difference": 30.0, "mean_absolute_difference_as_percent_of_the_mean_size": 18.5, "mean_absolute_difference_in_changes_between_members_as_percent_of_their_mean_size": 33.1}, "PBEsol against r²SCAN+rVV10": {"on_each_member's_sign": {"agree": 3, "disagree": 0}, "on_each_pair's_order": {"agree": 3, "disagree": 0}, "mean_difference": 2.67, "mean_absolute_difference_as_percent_of_the_mean_size": 1.7, "mean_absolute_difference_in_changes_between_members_as_percent_of_their_mean_size": 5.7}}}, {"quantity": "the barrier on the lowest free path found, in meV per formula unit", "methods_and_checks": ["DFT, from structures that the learned potential PET-MAD proposed. Each semilocal functional has its own relaxations, and any other method is a single point on those of r²SCAN+rVV10. A barrier is its top over the starting state, so it leaves out the larger climb from any lower structure on the way. On a free path the rows of atoms needn't reverse in step, so its barrier depends on the cell's size. The main method is r²SCAN+rVV10. The other methods have only the saddle that is highest in the main one. Barriers have no measured values. The nearest checks against measurements follow, for r²SCAN+rVV10. The steepest slope of a uniform reversal's energy against its polarisation, on the route where it's least, against the coercive fields along c of (111) HfO2 films with Ce, Y or Zr: 7.7 times as large on 5 values (mark 50%). This missed our marks. Films switch by nuclei and moving walls."], "members": [{"member": "n = 0 (Hf32O64)", "r²SCAN+rVV10": 60.9, "r²SCAN": 65.4, "PBEsol": 60.0, "LDA": 59.7}, {"member": "n = 1 (Hf31GdO63F)", "r²SCAN+rVV10": 58.4, "r²SCAN": 62.5, "PBEsol": 57.1, "LDA": 57.1}, {"member": "n = 2 (Hf30Gd2O62F2)", "r²SCAN+rVV10": 56.2, "r²SCAN": 60.3, "PBEsol": 55.0, "LDA": 54.6}, {"member": "n = 4 (Hf28Gd4O60F4)", "r²SCAN+rVV10": 59.8, "r²SCAN": 62.9, "PBEsol": 58.6, "LDA": 59.3, "HSE06": 67.5}]}, {"quantity": "the polarisation that reverses by the tetragonal structure, in μC/cm²", "methods_and_checks": ["DFT, from structures that the learned potential PET-MAD proposed. Each semilocal functional has its own relaxations, and any other method is a single point on those of r²SCAN+rVV10. The nearest checks against measurements follow, for r²SCAN+rVV10. The polarisation by the tetragonal route, against spontaneous ones inferred from Y-doped HfO2 films: 12% off on 3 values (mark 20%). This met our marks. That polarisation, against √3 times the remanent one of (111) HfO2 films with Ce, Y or Zr: 2.1 times as large on 5 values (mark 20%); the changes are 46% off; 2 of 2 go the right way. This missed our marks. A remanent value counts only the part of a film that is polar and switches."], "members": [{"member": "n = 0 (Hf32O64)", "r²SCAN+rVV10": 53.9, "r²SCAN": 52.2, "PBEsol": 54.4, "LDA": 56.9}, {"member": "n = 1 (Hf31GdO63F)", "r²SCAN+rVV10": 52.2, "r²SCAN": 50.2, "PBEsol": 52.4, "LDA": 54.8}, {"member": "n = 2 (Hf30Gd2O62F2)", "r²SCAN+rVV10": 50.0, "r²SCAN": 48.1, "PBEsol": 50.3, "LDA": 52.5}, {"member": "n = 4 (Hf28Gd4O60F4)", "r²SCAN+rVV10": 47.8, "r²SCAN": 46.2, "PBEsol": 48.0, "LDA": 49.9}], "agreement": {"margin": 0.3, "all methods": {"on_each_member's_sign": {"agree": 4, "disagree": 0}, "on_each_pair's_order": {"agree": 6, "disagree": 0}}, "r²SCAN against r²SCAN+rVV10": {"on_each_member's_sign": {"agree": 4, "disagree": 0}, "on_each_pair's_order": {"agree": 6, "disagree": 0}, "mean_difference": -1.8, "mean_absolute_difference_as_percent_of_the_mean_size": 3.5, "mean_absolute_difference_in_changes_between_members_as_percent_of_their_mean_size": 6.8}, "PBEsol against r²SCAN+rVV10": {"on_each_member's_sign": {"agree": 4, "disagree": 0}, "on_each_pair's_order": {"agree": 6, "disagree": 0}, "mean_difference": 0.3, "mean_absolute_difference_as_percent_of_the_mean_size": 0.6, "mean_absolute_difference_in_changes_between_members_as_percent_of_their_mean_size": 4.9}, "LDA against r²SCAN+rVV10": {"on_each_member's_sign": {"agree": 4, "disagree": 0}, "on_each_pair's_order": {"agree": 6, "disagree": 0}, "mean_difference": 2.55, "mean_absolute_difference_as_percent_of_the_mean_size": 5.0, "mean_absolute_difference_in_changes_between_members_as_percent_of_their_mean_size": 13.7}}}, {"quantity": "the polarisation that reverses across the cation planes, in μC/cm²", "methods_and_checks": ["DFT, from structures that the learned potential PET-MAD proposed. Each semilocal functional has its own relaxations, and any other method is a single point on those of r²SCAN+rVV10. The nearest checks against measurements follow, for r²SCAN+rVV10. The polarisation by the tetragonal route, against spontaneous ones inferred from Y-doped HfO2 films: 12% off on 3 values (mark 20%). This met our marks. That polarisation, against √3 times the remanent one of (111) HfO2 films with Ce, Y or Zr: 2.1 times as large on 5 values (mark 20%); the changes are 46% off; 2 of 2 go the right way. This missed our marks. A remanent value counts only the part of a film that is polar and switches."], "members": [{"member": "n = 0 (Hf32O64)", "r²SCAN+rVV10": 68.2, "r²SCAN": 69.3, "PBEsol": 67.7, "LDA": 67.4}, {"member": "n = 1 (Hf31GdO63F)", "r²SCAN+rVV10": 66.9, "r²SCAN": 68.2, "PBEsol": 66.8, "LDA": 66.5}, {"member": "n = 2 (Hf30Gd2O62F2)", "r²SCAN+rVV10": 66.8, "r²SCAN": 68.1, "PBEsol": 66.7, "LDA": 66.5}, {"member": "n = 4 (Hf28Gd4O60F4)", "r²SCAN+rVV10": 63.3, "r²SCAN": 64.3, "PBEsol": 63.4, "LDA": 63.5}], "agreement": {"margin": 0.3, "all methods": {"on_each_member's_sign": {"agree": 4, "disagree": 0}, "on_each_pair's_order": {"agree": 5, "disagree": 0, "too_close_to_tell": 1}}, "r²SCAN against r²SCAN+rVV10": {"on_each_member's_sign": {"agree": 4, "disagree": 0}, "on_each_pair's_order": {"agree": 5, "disagree": 0, "too_close_to_tell": 1}, "mean_difference": 1.17, "mean_absolute_difference_as_percent_of_the_mean_size": 1.8, "mean_absolute_difference_in_changes_between_members_as_percent_of_their_mean_size": 7.4}, "PBEsol against r²SCAN+rVV10": {"on_each_member's_sign": {"agree": 4, "disagree": 0}, "on_each_pair's_order": {"agree": 5, "disagree": 0, "too_close_to_tell": 1}, "mean_difference": -0.15, "mean_absolute_difference_as_percent_of_the_mean_size": 0.3, "mean_absolute_difference_in_changes_between_members_as_percent_of_their_mean_size": 12.2}, "LDA against r²SCAN+rVV10": {"on_each_member's_sign": {"agree": 4, "disagree": 0}, "on_each_pair's_order": {"agree": 5, "disagree": 0, "too_close_to_tell": 1}, "mean_difference": -0.325, "mean_absolute_difference_as_percent_of_the_mean_size": 0.6, "mean_absolute_difference_in_changes_between_members_as_percent_of_their_mean_size": 20.9}}}]}